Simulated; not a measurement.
{"material": "amorphous Nb₂O₅ on monolayer MoSe₂", "family": "amorphous insulators on monolayer channels", "design": {"channel": "MoSe2", "host": "Nb", "guest": null, "share": 0.2, "nitrogen": 0}, "what": "one periodic stack of amorphous Nb₂O₅ and monolayer MoSe₂, with two interfaces", "formula": "Mo12Nb34H8O89Se24", "method": "A stack is periodic, with one perfect trigonal prismatic sheet of 12 formula units between the two faces of a film of the insulator. The film was melted and quenched alone by the learned potential PET-MAD, with every mass set to 25 u, and four hydrogens on each face, which extra anions balance (two H₂O in an oxide). Restraints kept it within 21 Å, the anions apart, and each hydrogen on an anion near its face. That potential, with D3's dispersion, laid the sheet on the film and set the stack's height. Then r²SCAN+rVV10 relaxed its atoms for up to about eight steps at Γ, and r²SCAN at one other k-point lined up the sheet and the film's middle by the potentials at their atoms. The insulator's edges are medians over 6 cells of the glass alone, which PET-MAD quenched and r²SCAN relaxed. They are from PBE0 with 1/ε∞ of exact exchange, in one snapshot of PET-MAD's zero-point and 300 K vibrations. The sheet is cut from the 2H crystal, as r²SCAN+rVV10 relaxes that. Its edges are the free sheet's in HSE06, each moved as spin–orbit coupling moves r²SCAN's. The code is our DFT code, but for the crystal, the spin–orbit shifts and the glass's ε∞, which are VASP's.", "check_against_measurements": {"summary": "This method failed its check, against 20 barriers for holes by photoemission on MoS₂ and WS₂ of one or more layers. A change of insulator was 1.31 eV off (root mean square), where 0.5 was allowed and predicting no change gives 1.28. The values were 1.0 eV off, and the worst, one each of TiO₂ and ZnO, 2.5 eV. Three changes of channel on silica were 0.95 eV off, against 0.57. Six conduction edges by internal photoemission were from 0.4 eV too low to 1.4 eV too high. These figures are from before hydrogen was tethered to the anions in the melt. The channel's gap, which the barrier for electrons subtracts, is unchecked, as are the density, the permittivity and the bonds.", "properties": {}}, "caveats": ["The barriers rest on the dipoles of the film's faces, which the potential and the assumed amount of hydrogen set, and the standard errors leave that out. The potential feels no long-range field, and nothing keeps a film unpolarised. So a stack's barriers are for the film's middle, between faces whose own can differ by 2 eV. An insulator that is grown on a sheet may meet it quite differently, and its screening of the sheet's gap isn't included.", "A stack has a gap if r²SCAN gives it over 0.3 eV at its one k-point. The others are averaged in, and the mean is unsound if they are the majority.", "By our own rule, a cell is partly crystallised if its cations' strongest Bragg peak is over half a perfect crystal's. Glassy ones have 0.15 to 0.4 of it, and some lie between.", "The hybrid's gaps of these glasses can miss those of real films by about 2 eV either way. Silica's is 9.9 eV against a measured 8.9 (Afanas'ev and Stesmans, 2000).", "The quick quench leaves defects in some films, such as molecules of water, or silicon with under four anions."], "this_stack": {"electron_barrier_ev": 0.134, "hole_barrier_ev": 3.335, "r2scan_gap_at_one_k_point_ev": 1.376}, "mean_of_all_stacks": {"electron_barrier_ev": -0.175, "hole_barrier_ev": 3.644, "percent_with_a_gap": 100.0}, "partly_crystallised": false, "strongest_bragg_peak_of_the_cations": 0.219, "closest_pair_across_without_hydrogen": {"atoms": "Se–O", "angstrom": 3.06}, "hydrogens_on_no_anion": 0, "oxygens_with_two_or_more_hydrogens": 1, "quench_ps": 14.7, "structure_from_learned_potential": {"lattice_angstrom": [[11.46, 0.0, 0.0], [-5.73, 9.924, 0.0], [0.0, 0.0, 27.43]], "sites_fractional": [["Mo", 0.151, 0.6517, 0.0547], ["Se", 0.8182, 0.3188, 0.9945], ["Se", 0.817, 0.3185, 0.1147], ["Mo", 0.3182, 0.9856, 0.0551], ["Se", 0.9829, 0.6507, 0.9955], ["Se", 0.9848, 0.6516, 0.1152], ["Mo", 0.1513, 0.1542, 0.0555], ["Se", 0.8196, 0.8192, 0.9944], ["Se", 0.8172, 0.8187, 0.1153], ["Mo", 0.3179, 0.4856, 0.0545], ["Se", 0.9849, 0.1528, 0.9946], ["Se", 0.9834, 0.152, 0.1155], ["Mo", 0.484, 0.818, 0.0539], ["Se", 0.1507, 0.4854, 0.9943], ["Se", 0.1517, 0.4856, 0.1151], ["Mo", 0.4838, 0.3187, 0.0545], ["Se", 0.1512, 0.988, 0.9964], ["Se", 0.1515, 0.9863, 0.1156], ["Mo", 0.6514, 0.6525, 0.0543], ["Se", 0.3172, 0.3189, 0.9943], ["Se", 0.3185, 0.3205, 0.1151], ["Mo", 0.8182, 0.9854, 0.0546], ["Se", 0.4847, 0.6516, 0.9936], ["Se", 0.4846, 0.6526, 0.1145], ["Mo", 0.6505, 0.1514, 0.0543], ["Se", 0.317, 0.8189, 0.9943], ["Se", 0.3182, 0.8184, 0.1149], ["Mo", 0.817, 0.485, 0.0551], ["Se", 0.4839, 0.1513, 0.9942], ["Se", 0.4844, 0.1525, 0.1147], ["Mo", 0.9842, 0.8185, 0.0555], ["Se", 0.6515, 0.4853, 0.9941], ["Se", 0.6498, 0.4859, 0.1148], ["Mo", 0.9848, 0.3187, 0.055], ["Se", 0.6518, 0.9856, 0.9937], ["Se", 0.6495, 0.9835, 0.1139], ["Nb", 0.1687, 0.5908, 0.8068], ["O", 0.6656, 0.6639, 0.7657], ["O", 0.9465, 0.2067, 0.7422], ["O", 0.2171, 0.9203, 0.7914], ["O", 0.7078, 0.0391, 0.687], ["Nb", 0.7962, 0.6082, 0.2718], ["O", 0.459, 0.274, 0.8328], ["O", 0.024, 0.0657, 0.5632], ["O", 0.9203, 0.2093, 0.6171], ["O", 0.2856, 0.1086, 0.5454], ["O", 0.5302, 0.0692, 0.404], ["Nb", 0.9794, 0.2379, 0.5527], ["O", 0.2458, 0.7158, 0.742], ["Nb", 0.7628, 0.0722, 0.7541], ["O", 0.1874, 0.2035, 0.7931], ["Nb", 0.0862, 0.8344, 0.8419], ["O", 0.7959, 0.0732, 0.5419], ["O", 0.073, 0.712, 0.4493], ["Nb", 0.0047, 0.3615, 0.4482], ["Nb", 0.8315, 0.9911, 0.4823], ["O", 0.1407, 0.8765, 0.6919], ["O", 0.7257, 0.3001, 0.7123], ["Nb", 0.2052, 0.9239, 0.5609], ["O", 0.1225, 0.6398, 0.3569], ["O", 0.3928, 0.3131, 0.2385], ["Nb", 0.3021, 0.7697, 0.3617], ["O", 0.42, 0.3721, 0.5889], ["O", 0.0534, 0.6605, 0.8266], ["O", 0.2849, 0.3896, 0.3074], ["O", 0.7647, 0.5546, 0.4132], ["O", 0.8848, 0.8335, 0.6945], ["Nb", 0.2996, 0.0528, 0.6822], ["O", 0.6708, 0.4162, 0.59], ["O", 0.5603, 0.916, 0.5924], ["O", 0.8317, 0.2147, 0.4082], ["O", 0.766, 0.1321, 0.2123], ["O", 0.2089, 0.1197, 0.6404], ["O", 0.6894, 0.96, 0.4438], ["Nb", 0.6077, 0.528, 0.6129], ["O", 0.4512, 0.7419, 0.5087], ["O", 0.0431, 0.8648, 0.5179], ["O", 0.6782, 0.8085, 0.8889], ["Nb", 0.6175, 0.7767, 0.3216], ["O", 0.3285, 0.7532, 0.8264], ["O", 0.4737, 0.1866, 0.6538], ["Nb", 0.2482, 0.767, 0.6757], ["Nb", 0.9568, 0.6212, 0.3916], ["Nb", 0.8287, 0.7908, 0.7619], ["O", 0.4521, 0.1784, 0.3178], ["O", 0.435, 0.7402, 0.3298], ["Nb", 0.0738, 0.8849, 0.447], ["Nb", 0.6141, 0.0351, 0.2544], ["O", 0.938, 0.7221, 0.229], ["O", 0.7402, 0.4253, 0.7996], ["O", 0.2082, 0.3224, 0.6918], ["O", 0.3117, 0.9302, 0.3488], ["O", 0.1713, 0.3254, 0.5617], ["O", 0.7002, 0.4522, 0.2357], ["Nb", 0.2557, 0.3375, 0.3688], ["O", 0.1749, 0.5194, 0.4662], ["Nb", 0.4383, 0.7326, 0.5823], ["O", 0.9205, 0.8169, 0.8263], ["O", 0.8135, 0.9512, 0.7761], ["Nb", 0.3882, 0.1166, 0.3835], ["O", 0.4127, 0.448, 0.4044], ["Nb", 0.8476, 0.4746, 0.7433], ["Nb", 0.902, 0.8824, 0.5775], ["O", 0.9773, 0.1833, 0.4787], ["O", 0.0024, 0.4771, 0.7593], ["O", 0.578, 0.4597, 0.6717], ["O", 0.4221, 0.9207, 0.243], ["Nb", 0.6856, 0.0688, 0.3867], ["O", 0.989, 0.8021, 0.3861], ["O", 0.7938, 0.6872, 0.6141], ["O", 0.7242, 0.9324, 0.3537], ["Nb", 0.2542, 0.2291, 0.5848], ["O", 0.6136, 0.4462, 0.3206], ["O", 0.9604, 0.3686, 0.5193], ["O", 0.0772, 0.6536, 0.6538], ["Nb", 0.622, 0.2491, 0.8292], ["O", 0.2518, 0.0114, 0.4351], ["O", 0.0378, 0.8421, 0.6064], ["O", 0.5258, 0.6382, 0.5923], ["O", 0.6287, 0.8831, 0.2605], ["O", 0.5646, 0.9198, 0.7693], ["Nb", 0.2761, 0.6938, 0.4926], ["Nb", 0.533, 0.2978, 0.2656], ["O", 0.1311, 0.4931, 0.8663], ["O", 0.3609, 0.7124, 0.6473], ["O", 0.2264, 0.4751, 0.7785], ["O", 0.1144, 0.8048, 0.9083], ["O", 0.8042, 0.9293, 0.6188], ["O", 0.829, 0.5182, 0.6713], ["O", 0.6603, 0.2567, 0.8897], ["O", 0.7074, 0.7055, 0.2791], ["Nb", 0.5941, 0.4801, 0.3858], ["Nb", 0.1393, 0.302, 0.7491], ["Nb", 0.3979, 0.8947, 0.7775], ["O", 0.9534, 0.9576, 0.4463], ["Nb", 0.6555, 0.3118, 0.6493], ["Nb", 0.7329, 0.0525, 0.6188], ["O", 0.3437, 0.7769, 0.4257], ["O", 0.9161, 0.6697, 0.7414], ["O", 0.93, 0.4586, 0.4233], ["Nb", 0.942, 0.7172, 0.666], ["O", 0.39, 0.9498, 0.7083], ["O", 0.6926, 0.1988, 0.6134], ["O", 0.2751, 0.8597, 0.5153], ["O", 0.728, 0.1698, 0.8008], ["O", 0.5146, 0.2908, 0.4065], ["O", 0.2532, 0.1728, 0.3702], ["O", 0.2927, 0.9118, 0.6179], ["O", 0.6146, 0.6562, 0.3687], ["O", 0.1029, 0.3376, 0.3959], ["O", 0.564, 0.181, 0.2306], ["O", 0.665, 0.1064, 0.3171], ["O", 0.191, 0.0339, 0.864], ["O", 0.249, 0.6456, 0.5603], ["O", 0.3276, 0.1436, 0.7382], ["O", 0.787, 0.8351, 0.5226], ["Nb", 0.2997, 0.1277, 0.8112], ["O", 0.4574, 0.0645, 0.8107], ["O", 0.887, 0.5866, 0.3229], ["H", 0.0228, 0.7266, 0.2234], ["H", 0.3738, 0.968, 0.2373], ["H", 0.7762, 0.2115, 0.1961], ["H", 0.3417, 0.3427, 0.2604], ["H", 0.617, 0.7924, 0.8624], ["H", 0.1595, 0.4285, 0.8726], ["H", 0.7582, 0.8187, 0.8735], ["H", 0.1572, 0.8872, 0.9271]]}, "structure_after_r2scan": {"lattice_angstrom": [[11.46, 0.0, 0.0], [-5.73, 9.924, 0.0], [0.0, 0.0, 27.43]], "sites_fractional": [["Mo", 0.1128, 0.6363, 0.0579], ["Se", 0.7789, 0.3033, 0.9977], ["Se", 0.7787, 0.3042, 0.1178], ["Mo", 0.2795, 0.9696, 0.0581], ["Se", 0.944, 0.635, 0.9979], ["Se", 0.9462, 0.6361, 0.1182], ["Mo", 0.1124, 0.1377, 0.058], ["Se", 0.7793, 0.8033, 0.9976], ["Se", 0.7787, 0.8029, 0.119], ["Mo", 0.2796, 0.4704, 0.058], ["Se", 0.9451, 0.1366, 0.9974], ["Se", 0.9466, 0.137, 0.1188], ["Mo", 0.4465, 0.8032, 0.0585], ["Se", 0.1126, 0.4699, 0.9972], ["Se", 0.1129, 0.4699, 0.1186], ["Mo", 0.4451, 0.3027, 0.0578], ["Se", 0.1121, 0.9706, 0.9983], ["Se", 0.1127, 0.9705, 0.1187], ["Mo", 0.6122, 0.6366, 0.0581], ["Se", 0.2791, 0.3039, 0.9972], ["Se", 0.2791, 0.3035, 0.1185], ["Mo", 0.7794, 0.9701, 0.0584], ["Se", 0.4464, 0.6374, 0.9974], ["Se", 0.4459, 0.6362, 0.119], ["Mo", 0.6117, 0.1359, 0.0581], ["Se", 0.281, 0.8028, 0.9979], ["Se", 0.279, 0.8029, 0.1189], ["Mo", 0.7776, 0.4698, 0.0583], ["Se", 0.4457, 0.136, 0.9971], ["Se", 0.4448, 0.136, 0.1186], ["Mo", 0.9451, 0.8029, 0.0584], ["Se", 0.6119, 0.4698, 0.9972], ["Se", 0.6106, 0.4693, 0.1186], ["Mo", 0.9462, 0.3033, 0.0581], ["Se", 0.6127, 0.9698, 0.9976], ["Se", 0.6123, 0.9699, 0.1191], ["Nb", 0.1755, 0.5686, 0.7956], ["O", 0.6713, 0.6618, 0.7614], ["O", 0.9632, 0.1958, 0.7365], ["O", 0.229, 0.8996, 0.7903], ["O", 0.7171, 0.0502, 0.6876], ["Nb", 0.8147, 0.6264, 0.271], ["O", 0.4582, 0.2569, 0.8304], ["O", 0.0274, 0.0713, 0.5725], ["O", 0.9268, 0.2214, 0.6198], ["O", 0.2913, 0.1363, 0.5525], ["O", 0.5498, 0.0825, 0.4049], ["Nb", 0.9846, 0.2553, 0.555], ["O", 0.2504, 0.6955, 0.7362], ["Nb", 0.7701, 0.0639, 0.7536], ["O", 0.1933, 0.1865, 0.7827], ["Nb", 0.0913, 0.8142, 0.8408], ["O", 0.8078, 0.0846, 0.5449], ["O", 0.1063, 0.7324, 0.4537], ["Nb", 0.0201, 0.3819, 0.45], ["Nb", 0.8587, 0.0077, 0.4836], ["O", 0.1443, 0.8526, 0.6923], ["O", 0.7096, 0.2972, 0.7128], ["Nb", 0.2123, 0.9535, 0.5679], ["O", 0.1422, 0.6611, 0.3571], ["O", 0.4099, 0.331, 0.2384], ["Nb", 0.3227, 0.7909, 0.36], ["O", 0.414, 0.3834, 0.5979], ["O", 0.0753, 0.646, 0.8239], ["O", 0.3131, 0.414, 0.3131], ["O", 0.7862, 0.5789, 0.4133], ["O", 0.9026, 0.8356, 0.6949], ["Nb", 0.3079, 0.0284, 0.6793], ["O", 0.6655, 0.4213, 0.5883], ["O", 0.5661, 0.9239, 0.5948], ["O", 0.8492, 0.2357, 0.4111], ["O", 0.7919, 0.1634, 0.2162], ["O", 0.2063, 0.0664, 0.6346], ["O", 0.719, 0.9805, 0.4452], ["Nb", 0.6092, 0.5347, 0.6126], ["O", 0.4603, 0.7797, 0.5064], ["O", 0.0568, 0.8895, 0.5217], ["O", 0.6691, 0.815, 0.8842], ["Nb", 0.6329, 0.7931, 0.3202], ["O", 0.3409, 0.7279, 0.8178], ["O", 0.4718, 0.1834, 0.6511], ["Nb", 0.2513, 0.7455, 0.6685], ["Nb", 0.9776, 0.6426, 0.3899], ["Nb", 0.8365, 0.7859, 0.7609], ["O", 0.4724, 0.1994, 0.318], ["O", 0.4522, 0.7567, 0.3276], ["Nb", 0.107, 0.9048, 0.4536], ["Nb", 0.6391, 0.0583, 0.2558], ["O", 0.9574, 0.739, 0.2298], ["O", 0.7443, 0.4195, 0.8007], ["O", 0.2038, 0.2716, 0.6695], ["O", 0.33, 0.9518, 0.35], ["O", 0.1731, 0.3325, 0.5651], ["O", 0.7189, 0.4735, 0.2344], ["Nb", 0.2787, 0.3576, 0.3737], ["O", 0.1828, 0.5431, 0.4671], ["Nb", 0.4529, 0.7449, 0.5747], ["O", 0.9269, 0.7966, 0.8243], ["O", 0.8268, 0.9474, 0.7764], ["Nb", 0.4108, 0.1373, 0.3831], ["O", 0.4361, 0.462, 0.4095], ["Nb", 0.846, 0.4669, 0.7429], ["Nb", 0.9041, 0.8878, 0.5821], ["O", 0.9954, 0.2021, 0.4831], ["O", 0.9998, 0.4632, 0.7556], ["O", 0.5854, 0.4644, 0.672], ["O", 0.4452, 0.9434, 0.2512], ["Nb", 0.7062, 0.0866, 0.3883], ["O", 0.0182, 0.8236, 0.392], ["O", 0.7969, 0.6903, 0.6174], ["O", 0.7359, 0.9441, 0.3554], ["Nb", 0.2475, 0.2425, 0.6004], ["O", 0.6374, 0.4619, 0.3206], ["O", 0.9669, 0.385, 0.5205], ["O", 0.0786, 0.6399, 0.6473], ["Nb", 0.6255, 0.2386, 0.827], ["O", 0.2788, 0.0345, 0.4378], ["O", 0.0358, 0.8331, 0.6062], ["O", 0.5433, 0.6506, 0.5817], ["O", 0.6563, 0.9069, 0.2613], ["O", 0.5771, 0.9151, 0.7673], ["Nb", 0.2734, 0.7239, 0.4909], ["Nb", 0.5521, 0.3178, 0.2649], ["O", 0.1555, 0.4584, 0.8492], ["O", 0.3632, 0.6922, 0.6404], ["O", 0.2212, 0.4471, 0.7548], ["O", 0.1057, 0.7904, 0.9081], ["O", 0.802, 0.931, 0.623], ["O", 0.8348, 0.5134, 0.6704], ["O", 0.6583, 0.2387, 0.8874], ["O", 0.7254, 0.7216, 0.2786], ["Nb", 0.6164, 0.4998, 0.3857], ["Nb", 0.1482, 0.2728, 0.7338], ["Nb", 0.4035, 0.8774, 0.7738], ["O", 0.9804, 0.9765, 0.4487], ["Nb", 0.6513, 0.3152, 0.6488], ["Nb", 0.7402, 0.0618, 0.6183], ["O", 0.3622, 0.7929, 0.4236], ["O", 0.9196, 0.6606, 0.7414], ["O", 0.9504, 0.4823, 0.4221], ["Nb", 0.9502, 0.7117, 0.6655], ["O", 0.3983, 0.9267, 0.7044], ["O", 0.6985, 0.2081, 0.6133], ["O", 0.2805, 0.8899, 0.5185], ["O", 0.7417, 0.169, 0.7975], ["O", 0.541, 0.3092, 0.4058], ["O", 0.2756, 0.1925, 0.3732], ["O", 0.3009, 0.9006, 0.6178], ["O", 0.6259, 0.6671, 0.3666], ["O", 0.124, 0.3561, 0.4009], ["O", 0.5835, 0.2006, 0.2314], ["O", 0.6909, 0.1268, 0.3188], ["O", 0.1882, 0.0157, 0.8577], ["O", 0.2579, 0.6616, 0.5554], ["O", 0.3364, 0.1237, 0.7352], ["O", 0.8016, 0.8498, 0.5246], ["Nb", 0.3053, 0.1084, 0.8067], ["O", 0.4664, 0.0528, 0.8062], ["O", 0.9071, 0.6075, 0.3243], ["H", 0.9859, 0.7181, 0.1992], ["H", 0.3905, 0.9813, 0.2414], ["H", 0.8011, 0.2358, 0.1953], ["H", 0.3615, 0.361, 0.2608], ["H", 0.605, 0.7735, 0.8581], ["H", 0.183, 0.3985, 0.8627], ["H", 0.7455, 0.8072, 0.8742], ["H", 0.1337, 0.8693, 0.9288]]}, "definitions": "The barrier for holes is the channel's valence edge less the insulator's, and that for electrons is the insulator's conduction edge less the channel's. By our own rule, the glass's valence edge passes over one filled level for every 20 anions, which in oxides usually puts it 0.2 to 0.7 eV under the highest, and with nitrogen can put it further. Its conduction edge passes over up to as many empty levels that are spread over fewer than ten atoms.", "run_times": ["r²SCAN and HSE06 on the channel in our DFT code, 2 runs (3 to 12 atoms): 10 to 58 s each on 16 vCPUs (AMD EPYC).", "melt, quench and vibrations of the glass with PET-MAD, 6 runs (98 atoms): 1,696 to 1,790 s each on 4 vCPUs (Intel Xeon).", "r²SCAN relaxation of the glass in our DFT code, 6 runs (98 atoms): 217 to 749 s each on 16 vCPUs (AMD EPYC, Intel Xeon).", "levels of the glass in our DFT code, once with HSE06 and twice with dielectric-dependent PBE0, 6 runs (98 atoms): 242 to 459 s each on 16 vCPUs (AMD EPYC).", "melt and quench of the film with PET-MAD, 16 runs (131 atoms): 1,383 to 2,954 s each on 4 vCPUs (AMD EPYC, Intel Xeon).", "relaxation of the sheet on the film with PET-MAD and D3, 16 runs (167 atoms): 237 to 698 s each on 4 vCPUs (AMD EPYC, Intel Xeon).", "r²SCAN+rVV10 relaxation of the stack in our DFT code, 16 runs (167 atoms): 83 to 204 s each on 16 vCPUs (AMD EPYC, Intel Xeon)."]}